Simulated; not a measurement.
{"formula": "Cu2TiSe3", "space_group": "C2/m", "property": "point defect", "of": {"defect": "Fe on Cu's site", "site": ["Cu", "4i", 0.0418, 0, 0.1635]}, "method": {"name": "r²SCAN supercell at one k-point, searched from several starting structures in PBEsol, corrected for its size, and set against HSE06's band edges", "program": "VASP 6.6.1, with our DFT code for the band edges and the permittivity, and pydefect 0.10.1 for the correction", "known_error": "Twenty-nine levels of Ti to Cu, nearly all in tetrahedral semiconductors, were 0.2 eV from measured ones on average, but both in gaps of over 3.5 eV were 0.8 too high; formation energies were 0.5 eV off for Schottky and Frenkel pairs, nearly all in halides, and a like calculation of neutral oxygen vacancies was 0.8 eV off."}, "notes": ["The remaining notes are on the crystal's structure and ground state.", "r²SCAN puts Cu's and Ag's filled d levels too high, so such a compound's gap is typically 0.6 to 1.1 eV too narrow, and can close."], "caution": "Some of these results are doubtful; see the notes after them.", "structure": {"cell": {"a": 18.724, "b": 3.758, "c": 6.691, "beta": 95.09}, "sites": [["Cu", "4i", 0.0418, 0, 0.1635], ["Cu", "4i", 0.2898, 0, 0.5626], ["Ti", "4i", 0.3532, 0, 0.9427], ["Se", "4i", 0.0901, 0, 0.8431], ["Se", "4i", 0.2448, 0, 0.2107], ["Se", "4i", 0.4172, 0, 0.6409]], "relaxed_in": "r²SCAN", "starting_structure": "a calculated one, made by putting other elements into a structure from the Materials Project or the Crystallography Open Database and relaxing it with the learned potential PET-OMat"}, "values": {"host_band_gap_eV": 0.84, "stable_charges": [1, 0, -1], "transition_levels": [{"charges": "+1/0", "above_valence_band_eV": 0.23, "below_conduction_band_eV": 0.6}, {"charges": "0/-1", "above_valence_band_eV": 0.77, "below_conduction_band_eV": 0.07}], "formation_energy_with_fermi_level_at_valence_band_top_eV": {"+1": -0.01, "0": 0.22, "-1": 0.99}, "formation_energy_with_fermi_level_in_mid_gap_eV": 0.22, "growth_for_these_energies": {"favours_the_defect": "most", "chemical_potentials_from_elements_at_0_K_eV": {"Fe": -0.19, "Cu": 0.0}, "in_equilibrium_with": ["elemental Cu", "solid TiSe₂ from the Materials Project", "solid CuFe₂Se₃ from our own calculations"]}, "unpaired_electrons": {"+1": null, "0": 3, "-1": 2}, "capture_of_a_carrier": {"charge_before": 1, "captures": "electron", "zero_phonon_line_eV": 0.61, "relaxation_energy_eV": 0.16, "mean_phonon_energy_meV": 19, "huang_rhys_factor": 8.4, "classical_barrier_to_nonradiative_capture_eV": 0.3, "emission_peak_if_radiative_eV": 0.44, "emission_width_at_300_K_eV": 0.22}}, "ground_state": {"method": "r²SCAN", "program": "our DFT code", "energy_above_hull_meV_per_atom": 0, "magnetic_order": "none"}, "notes_on_the_results": {"notes": ["Charges from +3 to −1 were calculated, in a supercell of 48 atoms whose images lie 10.1 Å apart. There, at one mean-value k-point, away from Γ, VASP relaxed 26 defect structures with PBEsol, and then, with r²SCAN, the best at each charge that the defect held. A relaxation stops, often at its first step in the second functional, once it is predicted to gain under 4 meV more in the first or 8 meV in the second, and that gain is counted. One that runs out of steps may have up to 50 meV left. The size correction (after Kumagai and Oba) uses a static permittivity of 12 to 31 by axis, from our DFT code's perturbation theory with r²SCAN. That functional gives this crystal a direct gap of only 0.47 eV, so the permittivity is a rough one, from a coarse k-mesh that avoids the points of high symmetry. Of two sites it is on the one that is lowest at a charge of +1, by 0.55 eV in PBEsol. Its other charges were started only there, and on another site its levels may differ.", "Aligned by the mean electrostatic potential, HSE06's valence-band top lies 0.35 eV below r²SCAN's, and its conduction-band bottom 0.16 eV above r²SCAN's, whose gap is 0.33 eV with the supercell's settings. Unless it is said below, a deep level stays put while those edges move, so its depth changes by that edge's shift.", "At a charge of +1, with four unpaired electrons and 80% of the atoms' spin on one Fe, it has 4 Se at 2.38 to 2.47 Å, 1 Cu at 2.65 Å and 1 Ti at 2.86 Å, where Cu had 4 Se at 2.38 to 2.47 Å, 1 Cu at 2.58 Å and 2 Ti at 2.85 Å (of which 1 Ti is now 3.06 Å away). At a charge of 0, with three unpaired electrons and 75% of the atoms' spin on one Fe, it has 4 Se at 2.39 to 2.52 Å, 1 Cu at 2.65 Å and 2 Ti at 2.79 Å, where Cu had 4 Se at 2.38 to 2.47 Å, 1 Cu at 2.58 Å and 2 Ti at 2.85 Å. At a charge of −1, with two unpaired electrons and 64% of the atoms' spin on one Fe, it has 4 Se at 2.40 to 2.53 Å, 1 Cu at 2.62 Å and 2 Ti at 2.73 Å, where Cu had 4 Se at 2.38 to 2.47 Å, 1 Cu at 2.58 Å and 2 Ti at 2.85 Å.", "At a charge of +1 the defect can capture an electron from the conduction-band bottom, which frees 0.61 eV. The atoms then move, by 2.2 amu^½ Å in mass-weighted distance, and give 0.16 eV to phonons, so the emission peaks at 0.44 eV. Of that relaxation, 0.03 eV is the correction for the cell's size, mostly for the ions' polarisation beyond it. The motion and its forces are only those within the cell. By the forces that set off that motion, the phonons' mean energy is 19 meV, and so the Huang–Rhys factor is 8.4. That makes the band 0.13 eV wide at half its height in the cold, and 0.22 eV at 300 K. The two states' parabolas cross 0.30 eV up, which is the classical barrier to capture without light. Any error in HSE06's gap passes into these energies. Stiff modes rule the phonons' mean energy, so the Huang–Rhys factor is a lower bound. This isn't the light of a transition within Fe's own d or f shells, which wasn't calculated. In our tests in GaN, this method's emission peaks were 0.15 to 0.9 eV too low.", "Where Fe has a partly filled d or f shell, its levels are less sure, since r²SCAN misplaces such a shell. At a charge of +1 a state with two unpaired electrons lay lowest in PBEsol, but had some of its charge in a band. So the one that was kept, with four unpaired electrons, may be an excited state, and that charge more stable than it seems.", "With the Fermi level less than 0.01 eV above the valence-band top its energy is below zero, so it would form until it had pushed the Fermi level back.", "The level (+1/0) lies inside r²SCAN's own valence band, and would leave the gap if it moved with that edge to HSE06's. The level (0/−1) lies inside r²SCAN's own conduction band, and would leave the gap if it moved with that edge to HSE06's. The level (0/−1) lies so near the conduction-band bottom that the charge −1 may not be stable. Only the nearest neighbours are listed, so longer bonds may be left out."]}, "run_times": {"this_property": ["Our DFT code, r²SCAN single point (12 atoms, 36 k-points): 9 s on 4 vCPUs (Intel Xeon).", "Our DFT code, HSE06 single point with band energies (12 atoms, 80 k-points, bands at 4 k-points): 4.3 min on 16 vCPUs (AMD EPYC).", "Our DFT code, HSE06 single point (12 atoms, 80 k-points): 3.1 min on 16 vCPUs (AMD EPYC).", "Our DFT code, r²SCAN single point with band energies (12 atoms, 135 k-points, bands at 4 k-points): 23 s on 4 vCPUs (Intel Xeon).", "Our DFT code, r²SCAN DFPT permittivity and Born charges with their ground state (12 atoms, 36 k-points): 3.6 min on 16 vCPUs (AMD EPYC).", "Our DFT code, r²SCAN DFPT Γ-point phonons with their ground state (12 atoms, 36 k-points): 16 min on 16 vCPUs (AMD EPYC).", "pydefect, finite-size charge corrections, 26 runs: 2 to 4 s each on 4 vCPUs (AMD EPYC), summing to 63 s.", "Its runs, timed or not, include those on the perfect crystal, and any on an element, but not those behind its hull of competing phases."]}}